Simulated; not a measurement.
{"formula": "Al2Mo3O12", "space_group": "Pbcn", "property": "the electronic and static permittivities, Born charges and optical vibrations at Γ", "method": {"name": "the dielectric response, starting from the crystal as relaxed in HSE06", "program": "our DFT code", "run_in": "HSE06", "as_run": ["Our DFT code calculated the response to a field and the vibrations at Γ by perturbation theory in HSE06, for the relaxed crystal. The force constants come from a coarser k-mesh than usual, and are corrected by the change that r²SCAN shows between the two."], "by_quantity": ["birefringence: HSE06, of the electrons alone, at long wavelengths; in size", "refractive index: HSE06, of the electrons alone, at long wavelengths"], "in_general": "Perturbation theory gives the electronic permittivity and, except in most magnets, the Born charges. Where it can't take the ground state's functional, another stands in. Harmonic vibrations give the ions' part. Against measurements, r²SCAN's electronic permittivity was typically 5% off (HSE06's 2%), at worst 31% high or 66% low, and the top frequency 3%. Across 120 crystals, r²SCAN's static permittivity was typically 4% off below 20, and 21% above. Our DFT code gives the electrons' response and force constants. A repeat uses VASP. Our own scripts take slopes where runs give only forces or Berry phases, impose symmetry and sum rules, find the modes, and apply Gonze and Lee's formulas."}, "notes": ["Our DFT code calculated the response to a field and the vibrations at Γ by perturbation theory in HSE06, for the relaxed crystal. The force constants come from a coarser k-mesh than usual, and are corrected by the change that r²SCAN shows between the two."], "structure": {"cell": {"a": 12.638, "b": 9.049, "c": 9.135}, "sites": [["Al", "8d", 0.1183, 0.2502, 0.0337], ["Mo", "4c", 0, 0.5269, 0.25], ["Mo", "8d", 0.1448, 0.1063, 0.3843], ["O", "8d", 0.0231, 0.1832, 0.4324], ["O", "8d", 0.0675, 0.3621, 0.8749], ["O", "8d", 0.0913, 0.4144, 0.1588], ["O", "8d", 0.14, 0.0847, 0.9121], ["O", "8d", 0.166, 0.1417, 0.1982], ["O", "8d", 0.2445, 0.1839, 0.4925]], "relaxed_in": "HSE06", "starting_structure": "a measured one from the Crystallography Open Database"}, "values": {"electronic_permittivity": 2.89, "static_permittivity": 6.7, "refractive_index": 1.699, "birefringence": 0.02, "lowest_optical_vibration_at_Γ_in_cm⁻¹": 39, "highest_vibration_at_Γ_without_the_longitudinal_shift_in_cm⁻¹": 1067, "highest_vibration_at_Γ_with_the_longitudinal_shift_in_cm⁻¹": 1068}, "notes_on_the_results": {"notes": ["Electronic permittivity ε∞, with the ions held: 2.85 along a, 2.91 along b and 2.89 along c, with a mean of 2.89. Well below the gap and above the vibrations, the mean gives a refractive index of 1.699, and the birefringence is 0.020.", "Born charges in e, as means over directions, with their range over an element's sites: Al +4.44, Mo +3.94 to +4.06, O −1.87 to −1.67.", "Static permittivity, with the ions free and the cell held: 6.44 along a, 6.78 along b and 6.75 along c, with a mean of 6.66. Of the 3.77 that the ions add to the mean, 0.50 comes from the vibration at 409 cm⁻¹ (kinetic energy 46% Al, 44% O and 10% Mo), 0.42 from that at 422 cm⁻¹ (63% Al and 29% O) and 0.35 from that at 374 cm⁻¹ (48% Al and 44% O). The lowest vibration that adds 0.1 or more is at 343 cm⁻¹ (62% O, 28% Al and 10% Mo), and adds 0.10. The polar vibrations' mean frequency, weighted by what each adds and taken over inverse squares, is 371 cm⁻¹. That leaves out those under 111 cm⁻¹, which together add only 0.10.", "Optical vibrations at Γ, without the longitudinal shift, run from 39 to 1067 cm⁻¹, and number 201. The lowest one's kinetic energy is 91% O, and the highest one's 88% O and 12% Mo. With the field that a long polar wave brings, the highest frequency in any direction is 1068 cm⁻¹."]}, "run_times": {"this_calculation": ["Our DFT code, HSE06 DFPT Γ-point phonons with their ground state (136 atoms, 2 k-points): 2.4 h on 32 vCPUs (AMD EPYC).", "Our DFT code, r²SCAN DFPT Γ-point phonons with their ground state, 2 runs (136 atoms): 24 min (2 k-points) and 55 min (9 k-points) on 16 vCPUs (AMD EPYC).", "Our DFT code, HSE06 single point (136 atoms, 2 k-points): 1.9 min on 16 vCPUs (AMD EPYC).", "Our DFT code, HSE06 DFPT permittivity and Born charges with their ground state (136 atoms, 2 k-points): 88 min on 32 vCPUs (AMD EPYC).", "Together these used 146 vCPU-hours."]}}